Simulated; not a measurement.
{"reaction": "Zr(NHMe)4 → Zr(NHMe)3 + NHMe", "what": "Loss of NHMe from tetrakis(methylamido)zirconium as a radical, in the gas", "ligands": {"NHMe": "methylamido"}, "about": "Each species is calculated as one uncharged molecule in vacuum, in its lowest form found, whatever its form in a real solid, liquid or vapour. Molecules are chosen to fill series, and some have never been made.", "series": ["Loss of NHMe from M(NHMe)4 as a radical, in the gas", "Loss of X from ZrX4 as a radical, in the gas", "Loss of NHMe from Zr(NHMe)Z3 as a radical, in the gas"], "method": {"program": "The DFT code, in Gaussian basis sets, with all electrons and scalar relativity (X2C).", "structures": "Shapes, conformers and spins were searched with the learned potential OrbMol-v2. The lowest few of each spin were then relaxed in PBE0-D3(BJ), which also gave the harmonic vibrations. That used x2c-TZVPPall on C and H, and the energies' basis on other atoms.", "energies": "Single points on those structures, each with a search for lower electronic states, in x2c-TZVPPall (quadruple zeta from K on) with added diffuse functions, and with no counterpoise correction. Open shells are unrestricted, and so is a singlet where that lowers it. Each species has the spin that is lowest in ωB97M-V, which is the main method. ωB97M(2) is a double hybrid. Its second-order term can fail badly for a partly filled d shell, above all in the first row.", "CCSD(T)": "On restricted Hartree–Fock orbitals, in x2c-TZVPPall, plus MP2's change on going to x2c-QZVPPall with added diffuse functions. Hf to Hg instead have cc-pwCVTZ-PP and cc-pwCVQZ-PP, with core potentials. The valence is correlated, with any shells just under it, and the rest is frozen. It isn't extrapolated to a complete basis.", "thermal_terms": "An ideal gas at 1 bar, of rigid rotors with PBE0-D3(BJ)'s unscaled harmonic vibrations. The entropy of modes under about 100 cm⁻¹ is damped by Grimme's formula. Only one conformer counts, so entropies and free energies of floppy molecules are rough. All the methods share these terms, and the spin–orbit shift.", "charges_and_bond_orders": "Intrinsic charges and spin populations come from the DFT code's own form of intrinsic atomic orbitals, and bond orders are Wiberg–Mayer indices in similar orbitals.", "spin_orbit_coupling": "Its shift is that of self-consistent two-component PBE0, in a triple-zeta basis with spin–orbit core potentials on heavy atoms. A light degenerate radical has its first-order lowering instead, and a free F, Cl or Br atom has its hydride's shift plus that lowering (an atom's from the DFT code's built-in PBE atom)."}, "check_against_measurements": "This reaction counts as unchecked, as the check had too few cases like it. On 30 measured transition metals' bond enthalpies (nearly all to F, Cl or methyl, and none of them to Zr or Hf), ωB97M-V is off by a mean of 18 kJ/mol (4.8%), and passes the marks that were set beforehand.", "check_of_the_search": "Of 139 random reactions that were searched again, with 2.5 times the effort and other random starts, 0 of 263 species and 2 of 32 saddles came out over 4 kJ/mol lower. The largest fall in a barrier was 41 kJ/mol (13%). The reaction enthalpies moved by a mean of 0.1 kJ/mol (0.04%). That leaves out 1 whose repeat hadn't ended.", "products_less_reactants": {"enthalpy_at_298_K_kJ_per_mol": {"ωB97M-V": 383.3, "PBE0-D3(BJ)": 364.4, "r²SCAN-D4": 355.1, "ωB97M(2)": 384.0, "CCSD(T)": 382.7}, "agreement": "The 5 values agree on its sign. They span 29 kJ/mol, or 8% of ωB97M-V's.", "its_parts_kJ_per_mol": {"ωB97M-V electronic energy": 393.9, "spin–orbit shift": 0.0, "PBE0-D3(BJ) zero-point energy": -11.8, "heating to 298 K": 1.1}, "PBE0-D3(BJ)_entropy_at_298_K_J_per_mol_K": 172, "ωB97M-V_Gibbs_energy_at_1_bar_kJ_per_mol": {"298 K": 332, "500 K": 296, "700 K": 260}, "D3(BJ)_dispersion's_part_of_PBE0's_value_kJ_per_mol": 13.3}, "the_broken_bond_in_PBE0-D3(BJ)": {"ligand": "NHMe", "distances_Å": {"Zr–N": 2.054}, "bond_order": 0.95, "relaxed_force_constant_N_per_m": 272, "ligand's_intrinsic_charge_e": -0.38, "ligand's_Bader_charge_e": -0.61, "electronic_energy_to_part_the_unrelaxed_fragments_kJ_per_mol": 414, "their_relaxation_afterwards_kJ_per_mol": {"the rest": -36, "the ligand": -3}}, "ceilings_on_the_rate": {"method": "A rough ceiling, as no path was searched: the equilibrium constant, times the rate at which the two products would rejoin if every collision of hard spheres 5 Å across did so, and at most kT/h. A barrier to rejoining, a change of spin or the need to line up makes the real rate lower, perhaps by powers of ten. It's the forward rate alone, in the high-pressure limit, so a small molecule at a reactor's pressure can be far slower, and a surface far faster. The rates aren't checked against measurements, and an error of 10 kJ/mol changes one 8-fold at 300 °C. The methods share their entropies, whose error can be tenfold too, and isn't in the spread.", "200 °C": {"log10_of_the_rate_per_s": {"ωB97M-V": -23.3, "PBE0-D3(BJ)": -21.2, "r²SCAN-D4": -20.2, "ωB97M(2)": -23.4, "CCSD(T)": -23.3}, "spread_across_methods_in_powers_of_ten": 3.2, "in_ωB97M-V": {"set_by": "the products' parting", "ΔH_kJ_per_mol": 382, "log10_of_the_prefactor_of_exp(−ΔH/RT)_per_s": 18.8}}, "300 °C": {"log10_of_the_rate_per_s": {"ωB97M-V": -15.9, "PBE0-D3(BJ)": -14.2, "r²SCAN-D4": -13.4, "ωB97M(2)": -16.0, "CCSD(T)": -15.9}, "spread_across_methods_in_powers_of_ten": 2.6, "in_ωB97M-V": {"set_by": "the products' parting", "ΔH_kJ_per_mol": 380, "log10_of_the_prefactor_of_exp(−ΔH/RT)_per_s": 18.7}}, "400 °C": {"log10_of_the_rate_per_s": {"ωB97M-V": -10.8, "PBE0-D3(BJ)": -9.3, "r²SCAN-D4": -8.6, "ωB97M(2)": -10.8, "CCSD(T)": -10.7}, "spread_across_methods_in_powers_of_ten": 2.2, "in_ωB97M-V": {"set_by": "the products' parting", "ΔH_kJ_per_mol": 379, "log10_of_the_prefactor_of_exp(−ΔH/RT)_per_s": 18.7}}}, "species": [{"species": "Zr(NHMe)4", "name": "tetrakis(methylamido)zirconium", "formula": "C4H16N4Zr", "spin": "singlet", "starts_relaxed": {"by the learned potential": 32, "by DFT, until clearly higher": 3}, "in_PBE0-D3(BJ)": {"bonds_to_the_centre": [{"ligand": "NHMe", "count": 3, "distances_Å": {"Zr–N": 2.043}, "bond_order": 1.01, "relaxed_force_constant_N_per_m": 282, "ligand's_intrinsic_charge_e": -0.35}, {"ligand": "NHMe", "count": 1, "distances_Å": {"Zr–N": 2.054}, "bond_order": 0.95, "relaxed_force_constant_N_per_m": 272, "ligand's_intrinsic_charge_e": -0.38}], "angles_degrees": {"N–Zr–N": [107, 108, 109, 110, 111, 112]}, "centre's_charge_e": {"intrinsic": 1.44, "Bader": 2.43}, "dipole_moment_D": 0.42, "highest_filled_level_eV": -6.05, "orbital_gap_eV": 5.74, "zero_point_energy_kJ_per_mol": 558.5, "entropy_at_298_K_J_per_mol_K": 539, "strongest_harmonic_infrared_bands_[cm⁻¹,km/mol]": [[570, 194], [585, 165], [1107, 173], [2989, 438], [3035, 157]], "atoms_Å": "Zr 0.000 0.000 0.000; C -2.097 -0.379 2.173; N -0.676 -0.301 1.904; H -2.445 0.403 2.859; H -2.663 -0.249 1.243; H -2.400 -1.348 2.589; H -0.124 -0.406 2.743; C -0.853 2.271 -2.036; N -0.679 1.815 -0.674; H -0.283 3.183 -2.251; H -0.502 1.507 -2.736; H -1.903 2.468 -2.289; H -1.006 2.508 -0.014; C 2.966 -1.039 -0.093; N 2.046 0.076 -0.009; H 2.410 -1.980 -0.100; H 3.655 -1.081 0.759; H 3.573 -1.021 -1.007; H 2.537 0.960 -0.052; C -0.161 -1.678 -2.611; N -0.567 -1.546 -1.228; H 0.541 -0.879 -2.874; H -1.000 -1.605 -3.315; H 0.360 -2.622 -2.810; H -1.168 -2.309 -0.947"}}, {"species": "Zr(NHMe)3", "name": "tris(methylamido)zirconium", "formula": "C3H12N3Zr", "spin": "doublet", "⟨S²⟩_in_ωB97M-V": 0.752, "starts_relaxed": {"by the learned potential": 32, "by DFT, until clearly higher": 2}, "in_PBE0-D3(BJ)": {"bonds_to_the_centre": [{"ligand": "NHMe", "count": 3, "distances_Å": {"Zr–N": 2.035}, "bond_order": 1.05, "relaxed_force_constant_N_per_m": 291, "ligand's_intrinsic_charge_e": -0.34}], "angles_degrees": {"N–Zr–N": [119, 122]}, "centre's_charge_e": {"intrinsic": 1.0, "Bader": 1.85}, "centre's_intrinsic_spin_population": 1.07, "dipole_moment_D": 0.32, "highest_filled_level_eV": -3.84, "orbital_gap_eV": 2.98, "zero_point_energy_kJ_per_mol": 418.2, "entropy_at_298_K_J_per_mol_K": 466, "strongest_harmonic_infrared_bands_[cm⁻¹,km/mol]": [[477, 116], [576, 122], [1123, 198], [1137, 114], [2999, 304]], "atoms_Å": "Zr 0.000 0.000 0.000; C -2.568 -1.116 1.485; N -1.158 -1.195 1.172; H -3.123 -2.000 1.151; H -3.017 -0.255 0.982; H -2.755 -0.986 2.558; H -0.733 -1.988 1.637; C -2.089 2.166 -1.017; N -0.752 1.618 -0.975; H -2.510 2.170 -2.029; H -2.136 3.190 -0.628; H -2.762 1.564 -0.400; H -0.122 2.171 -1.545; C 2.696 -1.534 0.389; N 1.971 -0.436 -0.214; H 3.507 -1.196 1.043; H 2.023 -2.134 1.010; H 3.124 -2.215 -0.356; H 2.582 0.130 -0.788"}}, {"species": "NHMe", "name": "methylaminyl radical", "formula": "CH4N", "smiles": "C[NH]", "spin": "doublet", "⟨S²⟩_in_ωB97M-V": 0.754}], "run_times": ["search over shapes, conformers and spins, with the learned potential OrbMol-v2, 3 runs (6 to 25 atoms): 15 to 332 s each on 4 vCPUs (AMD EPYC).", "PBE0-D3(BJ) relaxations and vibrations, in the DFT code, 2 runs (19 to 25 atoms): 720 to 731 s each on 8 vCPUs (AMD EPYC).", "single points in four functionals, with PBE0's charges and bond orders, in the DFT code, 2 runs (19 to 25 atoms): 229 to 286 s each on 8 vCPUs (AMD EPYC).", "PBE0-D3(BJ) relaxations and vibrations, in the DFT code (6 atoms): 23 s on 4 vCPUs (AMD EPYC).", "single points in four functionals, with PBE0's charges and bond orders, in the DFT code (6 atoms): 20 s on 4 vCPUs (AMD EPYC).", "PBE0 single points without and with spin–orbit coupling, in the DFT code, 2 runs (19 to 25 atoms): 23 to 112 s each on 8 vCPUs (AMD EPYC).", "CCSD(T) in a triple-zeta basis, and MP2 in a quadruple-zeta one, in the DFT code (25 atoms): 29 s on one H200.", "CCSD(T) in a triple-zeta basis, and MP2 in a quadruple-zeta one, in the DFT code, in which at least one calculation stopped for want of memory (19 atoms): 224 s on 16 vCPUs (AMD EPYC).", "CCSD(T) in a triple-zeta basis, and MP2 in a quadruple-zeta one, in the DFT code (19 atoms): 1,511 s on 32 vCPUs (AMD EPYC).", "PBE0 single points without and with spin–orbit coupling, in the DFT code (6 atoms): 8 s on 4 vCPUs (AMD EPYC).", "CCSD(T) in a triple-zeta basis, and MP2 in a quadruple-zeta one, in the DFT code (6 atoms): 11 s on 4 vCPUs (AMD EPYC).", "PBE0-D3(BJ) single points of the two unrelaxed fragments, in the DFT code (19 atoms): 16 s on 8 vCPUs (AMD EPYC)."]}